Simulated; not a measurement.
{"formula": "YbAs", "space_group": "Fm-3m", "property": "formation and cohesive energy", "units": {"formation energy": "eV per atom", "cohesive energy": "eV per atom"}, "notes": ["The measured volume is a single paper's, mostly at room temperature, and other papers' can differ from it by 1 or 2%.", "These energies are for 0 K, without zero-point motion, and without spin–orbit coupling unless their method names it.", "The starting structure is a measured one from the Crystallography Open Database, with 2 atoms in the primitive cell.", "Each ground state has the lowest of a few collinear magnetic orders, which needn't be the real crystal's.", "A method without structure_from relaxed the crystal itself. Its time sums all of its runs on this crystal, with any search of magnetic orders. A method with structure_from starts from that ground state, whose runs its time leaves out, and so does one with relaxed_again_from, which then relaxes the crystal by its own method. Runs on elements and free atoms, which many crystals share, are mostly left out too. Machines differ, so like runs' times can differ severalfold. K-points are counted before symmetry."], "notes_on_several_methods": [{"methods": ["r²SCAN", "r²SCAN+D3", "r²SCAN+D4", "r²SCAN+rVV10", "r²SCAN+rVV10, corrected for spin–orbit coupling", "r²SCAN, corrected for spin–orbit coupling"], "note": "r²SCAN binds trivalent Yb too weakly, by about 0.6 eV for each Yb atom beyond its usual error, and a compound of divalent Yb too weakly as well, in our tests against measurement. It also puts Yb's filled 4f levels too high, which narrows the gap of a compound of divalent Yb or closes it."}], "calculated": {"the local density approximation": [{"method": "LDA", "program": "our DFT code", "notes": ["Its PAW files were made for PBE, and in tests two programs' LDA formation energies typically differed by 0.01 eV per atom, and by 0.02 in oxides."], "values": {"formation energy": -1.219}, "volume_above_measured_percent": -3.9, "magnetic_order": "none", "vCPU_hours": 0.081, "longest_run": "Our DFT code, LDA single point (4 atoms, 864 k-points, spin-polarised, light settings): 26 s on 4 vCPUs (AMD EPYC)"}], "GGAs": [{"method": "AM05", "program": "VASP 6.6.1", "values": {"formation energy": -1.144}, "volume_above_measured_percent": 0.2, "magnetic_order": "none"}, {"method": "BLYP", "program": "our DFT code", "values": {"formation energy": -1.115}, "volume_above_measured_percent": 12.4, "magnetic_order": "none", "vCPU_hours": 0.054, "longest_run": "Our DFT code, BLYP relaxation (2 atoms, 16×16×16 k-mesh, 4 steps): 9 s on 4 vCPUs (AMD EPYC)"}, {"method": "PBE", "program": "VASP 6.6.1", "values": {"formation energy": -1.135}, "volume_above_measured_percent": 6.0, "magnetic_order": "none"}, {"method": "PBE", "program": "our DFT code", "values": {"formation energy": -1.128}, "volume_above_measured_percent": 5.8, "magnetic_order": "none", "vCPU_hours": 0.076, "longest_run": "Our DFT code, PBE relaxation (2 atoms, 12×12×12 k-mesh, 5 steps): 19 s on 4 vCPUs (Intel Xeon)"}, {"method": "PBEsol", "program": "our DFT code", "values": {"formation energy": -1.176}, "volume_above_measured_percent": -0.1, "magnetic_order": "none", "vCPU_hours": 0.094, "longest_run": "Our DFT code, PBEsol single point (4 atoms, 864 k-points, spin-polarised, light settings): 33 s on 4 vCPUs (AMD EPYC)"}, {"method": "PBEsol", "program": "VASP 6.6.1", "values": {"formation energy": -1.183}, "volume_above_measured_percent": -0.1, "magnetic_order": "none"}, {"method": "revPBE", "program": "our DFT code", "values": {"formation energy": -1.065}, "volume_above_measured_percent": 8.9, "magnetic_order": "none", "vCPU_hours": 0.049, "longest_run": "Our DFT code, revPBE relaxation (2 atoms, 16×16×16 k-mesh, 3 steps): 8 s on 4 vCPUs (AMD EPYC)"}, {"method": "RPBE", "program": "our DFT code", "values": {"formation energy": -1.045}, "volume_above_measured_percent": 10.1, "magnetic_order": "none", "vCPU_hours": 0.048, "longest_run": "Our DFT code, RPBE relaxation (2 atoms, 12×12×12 k-mesh, 5 steps): 7 s on 4 vCPUs (AMD EPYC)"}], "GGAs with dispersion forces": [{"method": "BEEF-vdW", "program": "VASP 6.6.1", "values": {"formation energy": -1.062}, "volume_above_measured_percent": 9.7, "magnetic_order": "none"}, {"method": "optB86b-vdW", "program": "VASP 6.6.1", "values": {"formation energy": -1.203}, "volume_above_measured_percent": 2.6, "magnetic_order": "none"}, {"method": "optB88-vdW", "program": "VASP 6.6.1", "values": {"formation energy": -1.217}, "volume_above_measured_percent": 4.8, "magnetic_order": "none"}, {"method": "PBE+D3", "program": "our DFT code", "values": {"formation energy": -1.182}, "volume_above_measured_percent": 0.8, "magnetic_order": "none", "vCPU_hours": 0.18, "longest_run": "Our DFT code, PBE+D3 single point (4 atoms, 864 k-points, spin-polarised, light settings): 1.7 min on 4 vCPUs (Intel Xeon)"}, {"method": "rev-vdW-DF2", "program": "VASP 6.6.1", "values": {"formation energy": -1.192}, "volume_above_measured_percent": 3.3, "magnetic_order": "none"}, {"method": "revPBE+D3", "program": "our DFT code", "values": {"formation energy": -1.187}, "volume_above_measured_percent": -0.7, "magnetic_order": "none", "vCPU_hours": 0.091, "longest_run": "Our DFT code, revPBE+D3 single point (4 atoms, 864 k-points, spin-polarised, light settings): 25 s on 4 vCPUs (AMD EPYC)"}, {"method": "rVV10", "program": "VASP 6.6.1", "values": {"formation energy": -1.135}, "volume_above_measured_percent": 7.1, "magnetic_order": "none"}, {"method": "vdW-DF-cx", "program": "VASP 6.6.1", "values": {"formation energy": -1.208}, "volume_above_measured_percent": 1.0, "magnetic_order": "none"}, {"method": "vdW-DF2", "program": "VASP 6.6.1", "values": {"formation energy": -1.119}, "volume_above_measured_percent": 15.9, "magnetic_order": "none"}, {"method": "vdW-DF3-opt2", "program": "VASP 6.6.1", "values": {"formation energy": -1.195}, "volume_above_measured_percent": 2.7, "magnetic_order": "none"}], "meta-GGAs": [{"method": "OFR2", "program": "VASP 6.6.1", "notes": ["In our tests this functional took one or more elements, which it isn't run on, to energies that seem too low by over 0.1 eV per atom. A compound could do the same."], "values": {"formation energy": -1.315}, "volume_above_measured_percent": 0.8, "magnetic_order": "none"}, {"method": "revTPSS", "program": "VASP 6.6.1", "notes": ["In our tests this functional took one or more elements, which it isn't run on, to energies that seem too low by over 0.1 eV per atom. A compound could do the same."], "values": {"formation energy": -1.295}, "volume_above_measured_percent": 1.3, "magnetic_order": "none"}, {"method": "r²SCAN", "program": "our DFT code", "values": {"formation energy": -1.404, "cohesive energy": 3.85}, "volume_above_measured_percent": 4.2, "magnetic_order": "antiferromagnetic", "vCPU_hours": 1.1, "longest_run": "Our DFT code, r²SCAN single point with density of states (4 atoms, 1,372 k-points, spin-polarised): 4.0 min on 4 vCPUs (AMD EPYC)"}, {"method": "r²SCAN", "program": "VASP 6.6.1", "values": {"formation energy": -1.408, "cohesive energy": 3.87}, "volume_above_measured_percent": 4.2, "magnetic_order": "antiferromagnetic"}, {"method": "r²SCAN+D3", "program": "our DFT code", "values": {"formation energy": -1.441}, "volume_above_measured_percent": 2.1, "magnetic_order": "antiferromagnetic", "vCPU_hours": 1.0, "longest_run": "Our DFT code, r²SCAN+D3 relaxation (4 atoms, 2,048 k-points, spin-polarised, 4 steps): 2.0 min on 16 vCPUs (AMD EPYC)"}, {"method": "r²SCAN+D4", "program": "our DFT code", "values": {"formation energy": -1.421}, "volume_above_measured_percent": 3.1, "magnetic_order": "antiferromagnetic", "vCPU_hours": 1.6, "longest_run": "Our DFT code, r²SCAN+D4 single point with band energies (4 atoms, 2,048 k-points, bands at 205 k-points, spin-polarised): 2.3 min on 16 vCPUs (AMD EPYC)"}, {"method": "r²SCAN+rVV10", "program": "our DFT code", "values": {"formation energy": -1.433, "cohesive energy": 4.08}, "volume_above_measured_percent": 2.5, "magnetic_order": "antiferromagnetic", "vCPU_hours": 0.91, "longest_run": "Our DFT code, r²SCAN+rVV10 single point (4 atoms, 864 k-points, spin-polarised, light settings): 68 s on 4 vCPUs (AMD EPYC)"}, {"method": "r²SCAN-L", "program": "VASP 6.6.1", "notes": ["In our tests this functional took one or more elements, which it isn't run on, to energies that seem too low by over 0.1 eV per atom. A compound could do the same."], "values": {"formation energy": -1.299}, "volume_above_measured_percent": 5.3, "magnetic_order": "none"}, {"method": "SCAN", "program": "VASP 6.6.1", "values": {"formation energy": -1.301}, "volume_above_measured_percent": 2.2, "magnetic_order": "none"}, {"method": "r²SCAN+rVV10, corrected for spin–orbit coupling", "program": "our DFT code", "structure_from": "r²SCAN+rVV10", "spin_orbit_shift_from": {"formation energy": "r²SCAN+rVV10+SOC in our DFT code"}, "values": {"formation energy": -1.494}, "vCPU_hours": 0.91, "longest_run": "Our DFT code, r²SCAN+rVV10+SOC single point with density of states (4 atoms, 1,372 k-points): 3.4 min on 16 vCPUs (AMD EPYC)"}, {"method": "r²SCAN, corrected for spin–orbit coupling", "program": "our DFT code", "structure_from": "r²SCAN", "spin_orbit_shift_from": {"formation energy": "r²SCAN+SOC in our DFT code"}, "values": {"formation energy": -1.459}, "vCPU_hours": 0.54, "longest_run": "Our DFT code, r²SCAN+SOC single point with density of states (4 atoms, 1,372 k-points): 2.0 min on 16 vCPUs (AMD EPYC)"}], "hybrid functionals": [{"method": "B3LYP", "program": "our DFT code", "values": {"formation energy": -0.95}, "volume_above_measured_percent": 14.5, "magnetic_order": "ferromagnetic, too faint to trust", "vCPU_hours": 13, "longest_run": "Our DFT code, B3LYP relaxation (4 atoms, 512 k-points, spin-polarised, 5 steps): 17 min on 16 vCPUs (AMD EPYC)"}, {"method": "HSE06", "program": "our DFT code", "values": {"formation energy": -1.07}, "volume_above_measured_percent": 5.1, "magnetic_order": "ferromagnetic", "vCPU_hours": 11, "longest_run": "Our DFT code, HSE06 relaxation (4 atoms, 512 k-points, spin-polarised, 4 steps): 16 min on 16 vCPUs (AMD EPYC)"}, {"method": "HSE06+D3", "program": "our DFT code", "values": {"formation energy": -1.213}, "volume_above_measured_percent": -1.0, "magnetic_order": "ferromagnetic", "vCPU_hours": 13, "longest_run": "Our DFT code, HSE06+D3 relaxation (4 atoms, 512 k-points, spin-polarised, 5 steps): 25 min on 16 vCPUs (AMD EPYC)"}, {"method": "HSEsol", "program": "our DFT code", "values": {"formation energy": -1.123}, "volume_above_measured_percent": 1.6, "magnetic_order": "ferromagnetic", "vCPU_hours": 24, "longest_run": "Our DFT code, HSEsol single point (4 atoms, 512 k-points, spin-polarised): 47 min on 16 vCPUs (AMD EPYC)"}, {"method": "PBE0", "program": "our DFT code", "values": {"formation energy": -0.891}, "volume_above_measured_percent": 9.7, "magnetic_order": "none", "vCPU_hours": 7.0, "longest_run": "Our DFT code, PBE0 single point (4 atoms, 512 k-points, spin-polarised): 7.3 min on 16 vCPUs (AMD EPYC)"}, {"method": "r²SCAN0", "program": "our DFT code", "values": {"formation energy": -1.066}, "volume_above_measured_percent": 7.5, "magnetic_order": "antiferromagnetic, undecided", "vCPU_hours": 16, "longest_run": "Our DFT code, r²SCAN0 relaxation (4 atoms, 512 k-points, spin-polarised, 5 steps): 28 min on 16 vCPUs (AMD EPYC)"}, {"method": "r²SCANh", "program": "our DFT code", "values": {"formation energy": -1.281}, "volume_above_measured_percent": 5.5, "magnetic_order": "antiferromagnetic, undecided", "vCPU_hours": 8.8, "longest_run": "Our DFT code, r²SCANh relaxation (4 atoms, 512 k-points, spin-polarised, 4 steps): 15 min on 16 vCPUs (AMD EPYC)"}, {"method": "HSE06, corrected for spin–orbit coupling", "program": "our DFT code", "structure_from": "HSE06", "spin_orbit_shift_from": {"formation energy": "r²SCAN+SOC in our DFT code"}, "values": {"formation energy": -1.132}, "vCPU_hours": 0.41, "longest_run": "Our DFT code, r²SCAN+SOC single point with density of states (4 atoms, 1,372 k-points): 92 s on 16 vCPUs (AMD EPYC)"}]}, "without_a_value": [{"methods": ["LAK in VASP", "MS2 in VASP"], "why": "It gave no result. The electrons settled in another state when the bands were calculated."}], "notes_on_the_results": {"notes_on_several_methods": [{"methods": ["r²SCAN", "r²SCAN, corrected for spin–orbit coupling"], "note": "Its formation energy is from fcc Yb (space group Fm-3m) and black As (space group Cmce, not its usual form)."}]}}